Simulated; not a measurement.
{"formula": "CoSbS3", "space_group": "Pnma", "property": "point defect", "of": {"defect": "Co vacancy"}, "method": {"name": "HSE06 supercell at one k-point, with the atoms held where r²SCAN left them after a search in PBEsol, and corrected for its size", "program": "VASP 6.6.1, with our DFT code for the band gap and the permittivities, and pydefect 0.10.1 for the correction"}, "notes": ["Charges from +3 to −3 were calculated, in a supercell of 80 atoms whose images lie 11.1 Å apart. There, at one mean-value k-point, away from Γ, VASP relaxed 49 defect structures with PBEsol, and then, with r²SCAN, the best at each charge that the defect held. A relaxation stops, often at its first step in the second functional, once it is predicted to gain under 4 meV more in the first or 8 meV in the second, and that gain is counted. One that runs out of steps may have up to 50 meV left. The size correction (after Kumagai and Oba) uses a static permittivity of 19 to 62 by axis.", "HSE06 may make the gap of a non-magnetic compound of Co far too wide, as it does pyrite's by over 1 eV, so levels may lie nearer one edge or both than is given."], "caution": "Some of these results are doubtful; see the notes after them.", "structure": {"cell": {"a": 8.502, "b": 3.537, "c": 12.551}, "sites": [["Co", "4c", 0.1565, 0.25, 0.0463], ["Sb", "4c", 0.0191, 0.25, 0.6653], ["S", "4c", 0.1831, 0.25, 0.4925], ["S", "4c", 0.2813, 0.25, 0.2067], ["S", "4c", 0.4991, 0.25, 0.5969]], "relaxed_in": "r²SCAN", "starting_structure": "a calculated one from the Alexandria database"}, "values": {"host_band_gap_eV": 1.05, "stable_charges": null, "transition_levels": [{"charges": "+1/-1", "above_valence_band_eV": null, "below_conduction_band_eV": null}, {"charges": "-1/-3", "above_valence_band_eV": null, "below_conduction_band_eV": null}]}, "ground_state": {"method": "r²SCAN", "program": "our DFT code", "energy_above_hull_meV_per_atom": 36, "magnetic_order": "none"}, "notes_on_the_results": {"notes": ["VASP then ran HSE06 on five of the defect's structures and on the perfect cell, with the atoms held. Those are the states that were stable in r²SCAN or might become so, and the hybrid hasn't tested any other charge. The valence-band top is the perfect cell's highest level, moved by r²SCAN's step from its k-point to the true top, and the gap of 1.1 eV is HSE06's by our DFT code. These values leave out spin–orbit coupling, which hardly changes the ground state's gap.", "As the Fermi level rises through the gap, the defect's charge seems to go from +1 to −1, then −3. (+1/−1) isn't settled, and came out 0.27 eV above the valence-band top and 0.78 eV below the conduction-band bottom. It takes more than one electron at once (negative U), and there the charge 0 lies 0.20 eV higher. (−1/−3) isn't settled: at a charge of −2, not every starting structure settled in the search for a distortion that traps its hole. Whatever that state's energy, the charges −1 and −3 cross 0.71 eV above the valence-band top and 0.34 eV below the conduction-band bottom. The charge of −1 may not be stable at all, since the state at a charge of −2 may lie lower.", "Counting from the valence-band top, the study from r²SCAN's energies, in the same gap, has (+2/0) at 0.16 eV; (0/−1) at 0.36 eV; (−1/−3) unsettled at 0.65 eV.", "At a charge of −3, its 6 nearest S (at first 2.24 to 2.33 Å away) move by up to 0.3 Å outwards. At a charge of −1, its 6 nearest S (at first 2.24 to 2.33 Å away) move by up to 0.5 Å outwards and 0.4 Å inwards, and two S have formed a bond of 2.09 Å. At a charge of +1, its 6 nearest S (at first 2.24 to 2.33 Å away) move by up to 0.4 Å outwards and 0.4 Å inwards, and 4 atoms have between them formed 2 S–S bonds of 2.08 to 2.11 Å.", "At a charge of −1 or above, the vacancy's holes can bond the anions around it in many ways. So further starting structures brought those anions together, or moved one towards the empty site. The most promising new structures, if any, were also relaxed in r²SCAN, and count where it finds them clearly lower. A still lower one isn't ruled out. Not every starting structure settled in the search for a distortion that traps a hole at a charge of −3, so a lower state at a charge of −2 may have been missed.", "The study in r²SCAN has these doubts, which the hybrid hasn't tested. With the Fermi level at the valence-band top, Sb on Co's site and a distant vacancy of Sb together cost 0.5 eV less, so there this vacancy may turn into such a pair.", "In r²SCAN another spin lay about as low at a charge of −1. The hybrid wasn't run with that spin, so such a charge may be more stable than it seems here.", "The remaining notes are on the crystal's structure and ground state.", "In r²SCAN, a gap as narrow as this crystal's is often half the real one, or less."], "on_the_method": {"known_error": "This sort of defect wasn't checked systematically, but donors' levels deeper than 0.1 eV were 0.3 eV from measured ones on average, and anion vacancies' 0.5 eV."}}, "run_times": {"this_property": ["Our DFT code, r²SCAN single point (20 atoms, 32 k-points): 16 s on 4 vCPUs (Intel Xeon).", "Our DFT code, r²SCAN single point (20 atoms, 165 k-points): 17 s on 16 vCPUs (Intel Xeon).", "Our DFT code, HSE06 single point with band energies (20 atoms, 48 k-points, bands at 5 k-points): 94 s on 32 vCPUs (AMD EPYC).", "Our DFT code, r²SCAN single point with band energies (20 atoms, 64 k-points, bands at 4 k-points): 33 s on 4 vCPUs (Intel Xeon).", "Our DFT code, r²SCAN DFPT Γ-point phonons, permittivity and Born charges with their ground state (20 atoms, 60 k-points, further k-points of its own for the field's response): 5.7 min on 16 vCPUs (Intel Xeon).", "Our DFT code, r²SCAN DFPT Γ-point phonons with their ground state (20 atoms, 240 k-points): 4.7 min on 16 vCPUs (Intel Xeon).", "pydefect, finite-size charge corrections, 59 runs: 2 to 5 s each on 4 vCPUs, summing to 2.8 min.", "Its runs, timed or not, include those on the perfect crystal, and the semilocal search for the defect's structures."]}}